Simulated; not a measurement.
{"formula": "K2Na2IO6", "space_group": "C2/m", "property": "electric field gradients and quadrupole couplings", "method": {"name": "r²SCAN", "program": "dft", "known_error": "In our tests on 74 crystals, none a known magnet or with a U, 83 quadrupole couplings lay typically 10% from the measured ones, but small ones can be far off, and in four salts with nearly degenerate d orbitals Fe's Mössbauer splittings were mostly 1.6 to 3 times too large."}, "notes": ["The gradients are for atoms at rest. Vzz is the tensor's principal value of largest size. A coupling is the size of eQVzz/h, for the isotope's tabulated quadrupole moment Q (Stone, IAEA, INDC(NDS)-0833, 2021). A site's number counts its element's sites in the structure's order.", "Spin–orbit coupling is left out, which can move the gradients at and beside I. In our tests it moved some heavy elements' by next to nothing, and Bi's in Bi₂Se₃ by over half.", "The gradients are those of the magnetic state, whose order, uneven filling of the orbitals or slight distortion can give a site a gradient or an asymmetry that the structure's symmetry forbids. Where it makes a site's atoms differ, the largest is given. An NQR line leaves out the hyperfine field of that order, which would split it.", "The remaining notes are on the crystal's structure and ground state.", "r²SCAN can choose the wrong magnetic order, or give one to a crystal that really has none."], "caution": "Some of these results are doubtful; see the notes after them.", "values": {"sites": {"K": {"Vzz_1e21_V_per_m2": -3.72, "asymmetry": 0.89, "isotope": "39K", "quadrupole_coupling_size_MHz": 5.43, "highest_NQR_line_MHz": 3.05}, "Na": {"Vzz_1e21_V_per_m2": 1.47, "asymmetry": 0.16, "isotope": "23Na", "quadrupole_coupling_size_MHz": 3.69, "highest_NQR_line_MHz": 1.85}, "I": {"Vzz_1e21_V_per_m2": -7.74, "asymmetry": 0.1, "Vzz_axis": "towards a neighbouring O", "isotope": "127I", "quadrupole_coupling_size_MHz": 129, "highest_NQR_line_MHz": 38.6}, "O1": {"Vzz_1e21_V_per_m2": 15.5, "asymmetry": 0.03, "isotope": "17O", "quadrupole_coupling_size_MHz": 9.57, "highest_NQR_line_MHz": 2.87}, "O2": {"Vzz_1e21_V_per_m2": -11.8, "asymmetry": 0.74, "isotope": "17O", "quadrupole_coupling_size_MHz": 7.27, "highest_NQR_line_MHz": 2.01}}}, "structure": {"cell": {"a": 5.973, "b": 9.734, "c": 6.426, "beta": 111.51}, "sites": [["K", "4g", 0, 0.1838, 0], ["Na", "4h", 0, 0.3452, 0.5], ["I", "2c", 0, 0, 0.5], ["O", "4i", 0.1895, 0, 0.324], ["O", "8j", 0.1985, 0.1385, 0.6819]], "relaxed_in": "r²SCAN", "starting_structure": "a calculated one from the Alexandria database"}, "ground_state": {"method": "r²SCAN", "program": "dft", "energy_above_hull_meV_per_atom": 80, "magnetic_order": "ferromagnetic", "kind_of_order_is_decided_in_this_method": false}, "notes_on_the_results": {"notes": ["By Löwdin's projections, I's p orbital along the axis of Vzz holds 0.83 electrons, and the two across it 0.83 each on average. These counts move charge from anions to cations, so they compare only between sites with like neighbours, and to about 0.03 electron. In our tests an imbalance of under 0.2 electron followed the gradient poorly.", "Where the asymmetry is near 1, Vzz's sign and axis say little.", "The remaining notes are on the crystal's structure and ground state.", "The magnetic order is undecided, since the lowest states are too close to rank with confidence.", "The gap depends on the order: in r²SCAN and on the same k-points, another state, with opposed spins and no net moment, has a gap that is 0.06 eV wider.", "In r²SCAN, a gap as narrow as this crystal's is often half the real one, or less."]}, "run_times": {"this_property": ["r²SCAN single point with electric field gradients (11 atoms, 294 k-points, spin-polarised): 10 s on 16 vCPUs (AMD EPYC).", "r²SCAN single point (11 atoms, 294 k-points, spin-polarised): 23 s on 16 vCPUs (Intel Xeon).", "Together these used 8.8 vCPU-minutes."]}}